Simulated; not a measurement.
{"property": "core-level binding energies and their shifts (XPS)", "surface": "bare Ru(0001)", "species": "SiH2(NEt2)2 (bis(diethylamino)silane), after a reaction on the surface. It is split into C8H20N2Si (bonded to the surface's Ru) and 2 × H (bonded to the surface's Ru). Within the adsorbate 2 Si–H bonds opened.", "structure_from": "r²SCAN+rVV10 in our DFT code relaxed it, after a search with a learned potential. That search was for the whole adsorbate and met this product on the way, so other products may lie lower, and the barrier to it wasn't calculated. In that functional it lies at -4.45 eV from the clean slab and the free adsorbate.", "series": ["Core levels of the products of the adsorption of the disubstituted silanes, SiH2X2, on bare Ru(0001), changing the group X", "Core levels of the products of the adsorption of SiH2(NEt2)2 on the close-packed faces of bare metals, changing the metal", "Core levels of the products of the adsorption of SiH2(NEt2)2 on the metals, nitrides and oxides that meet in selective deposition, changing the surface", "Core levels of the products of the adsorption of SiH2(NEt2)2 on Ru(0001), changing how the surface is ended"], "slab": "The slab was cut from the bulk crystal, with 4 atomic layers. The lowest 2 are held at the bulk's places. Its pattern was then repeated in a wider cell. Here its cell has 100 Ru, Si, 22 H, 8 C and 2 N in all, on 1.57 nm², which makes 0.63 of the added species per nm².", "definition": "A binding energy is the energy that takes one electron out of that atom's core shell, with the other electrons relaxed and the nuclei held, as in the main line of an X-ray photoelectron spectrum (XPS). It counts from the Fermi level. For a shift from a gas, the clean face's work function is added. A shift is this line less the other, so that a positive one is a higher binding energy. Its initial-state part is the change in the depth of the shell's Kohn–Sham level without a hole, and its final-state part is the rest, which is negative where the hole is better screened. Satellites, multiplets and vibrations are left out.", "method": "Plane-wave PAW DFT in VASP 6.6.1, in r²SCAN, RPBE and PBEsol, all on that one structure, with a cutoff of 450 eV, real-space projectors, Gaussian smearing of 0.15 eV, a shifted 3×3 mesh, and the Coulomb kernel cut off across the vacuum. The PAW files are Ru, Si_GW, H, C and N_GW. Each energy is the difference of two self-consistent total energies, with and without the hole (ΔSCF). The hole is spherical and has no spin, and the rest of the core is frozen. The runs have no spin. The electron goes to the Fermi level. Our own classical correction, for a charge and its mirror image with the calculated dipole, takes out the repulsion of the hole's periodic images. Charges are Bader's, from critic2, and count the hole's own. They're only a rough guide to a shift, since a hole makes its atom's basin swell, and the border between two atoms of one element moves easily. So a species' gain of Bader electrons overstates what the hole draws from the slab, most of all where its atom is bonded to the surface. A bond here is a distance within about 0.4 Å of the sum of two covalent radii. For H that is 0.3 Å, so a line's fragment may be named without an H that bridges to the surface.", "scale": "The calculation gives only differences, so each functional is made to match one measured line of each element, which no shift depends on: Si 2p3/2 at 107.1 eV in SiH4 gas (our estimate from the 107.3 eV that Ozaki et al., 2016 give for Si 2p, which we take for the doublet's centre); N 1s at 405.52 eV in NH3 gas (as given by Jana and Herbert, 2023); C 1s at 290.84 eV in CH4 gas (as given by Wang and Chong, 2025); Ru 3d5/2 at 280 eV from the Fermi level in ruthenium (as given by the X-Ray Data Booklet).", "known_errors": "Our lab check was on faces of metals, clean and with atoms or small molecules. r²SCAN missed 19 measured shifts of the substrate's own top atoms by 0.07 eV on average, or 20% of their mean size (RPBE by 0.06 eV and PBEsol by 0.06 eV), and by 0.1 at most, and had the right sign in 15 of the 15 of 0.2 eV or more. It missed 34 binding energies by 0.20 eV on average, or 0.05% (RPBE by 0.26 eV and PBEsol by 0.27 eV), and by 0.7 at most. In a change of those from one species or surface to another it missed by 0.29 eV, or 23% of the changes' mean size. That met our own marks. It had no case like this one, with such a species on this sort of substrate, so these values' errors may be larger. On the molecules by which we chose the PAW files, r²SCAN's shifts differed on average from those of all-electron PySCF, whose whole core relaxes, by 0.18 eV for Si (7%; 6 molecules; 0.11 eV in the final-state part alone), 0.04 eV for N (1%; 8 molecules; 0.02 eV in the final-state part alone), 0.05 eV for C (1%; 10 molecules; 0.03 eV in the final-state part alone) and 0.34 eV for Ru (5%; 3 molecules; 0.07 eV in the final-state part alone). In tests on Al, Cu or Ru, a line moved by 0.02 eV on average and 0.07 at most with the holes twice as far apart, at the same coverage (6 holes, in PBEsol); by 0.01 eV on average and 0.02 at most with a finer k-mesh (6 holes, in PBEsol); by 0.04 eV on average and 0.14 at most with a cutoff of 600 eV and exact projectors (6 holes, in r²SCAN). At the top of a tall species the holes' distance moved one by 0.11 eV. No thicker slab of a metal was tested. No shift of a surface species from a free molecule was checked against measurements, and such a one also has the error of the face's vacuum level. The lines are for this coverage, and include the field of the species in the other cells. In three PBEsol tests outside metals, a quarter of the coverage moved a line by 0.14 to 0.37 eV, or 14 to 27% of the species' change to the vacuum level. A line also depends on its structure: bonds 0.02 Å shorter moved one molecule's Hf 4f by 0.22 eV.", "substrate": {"about": "Its own lines are of a hole in a supercell of 96 atoms of the bulk crystal, at the slab's calculated lattice. The scales' crystals have lattices of their own, so even a pure metal's line can differ a little from the one that sets its scale.", "binding_energy_eV": {"Ru 3d5/2": {"r²SCAN": 279.99, "RPBE": 280.0, "PBEsol": 279.99}}, "clean_face's_work_function_eV": {"r²SCAN": 5.05, "RPBE": 4.87, "PBEsol": 5.17}, "work_function_with_the_species_in_r²SCAN_eV": 3.88}, "lines": [{"line": "Si 2p3/2", "atom": "Si1", "which_is": "Si in C8H20N2Si, bonded to 2 N, and to 2 Ru of the surface", "atoms_like_it_with_itself": 1, "bond_lengths_ang": {"N": [1.73, 1.82], "surface Ru": [2.36, 2.37]}, "height_over_the_clean_face's_outermost_heavy_atom_ang": 1.9, "binding_energy_eV": {"r²SCAN": 100.26, "RPBE": 100.27, "PBEsol": 100.28}, "shifts": [{"from": "free SiH2(NEt2)2's Si bonded to 2 H and 2 N", "eV": {"r²SCAN": -0.81, "RPBE": -0.89, "PBEsol": -0.6}, "initial-state_part_in_r²SCAN_eV": 2.06, "final-state_part_in_r²SCAN_eV": -2.87}], "in_r²SCAN": {"bader_charge_without_and_with_the_hole_e": [2.07, 1.36], "species'_gain_of_bader_electrons_with_the_hole": 1.44, "correction_for_the_hole's_images_already_included_eV": 0.0}}, {"line": "N 1s", "atom": "N2", "which_is": "N in C8H20N2Si, bonded to 2 C and Si, and to Ru of the surface", "atoms_like_it_with_itself": 1, "bond_lengths_ang": {"C": [1.48, 1.49], "Si": [1.82], "surface Ru": [2.3]}, "height_over_the_clean_face's_outermost_heavy_atom_ang": 2.4, "binding_energy_eV": {"r²SCAN": 398.8, "RPBE": 398.83, "PBEsol": 398.96}, "shifts": [{"from": "free SiH2(NEt2)2's N bonded to 2 C and Si", "eV": {"r²SCAN": 0.31, "RPBE": 0.22, "PBEsol": 0.43}, "initial-state_part_in_r²SCAN_eV": 2.86, "final-state_part_in_r²SCAN_eV": -2.55}], "in_r²SCAN": {"bader_charge_without_and_with_the_hole_e": [-1.42, -1.29], "species'_gain_of_bader_electrons_with_the_hole": 0.67, "correction_for_the_hole's_images_already_included_eV": -0.02}}, {"line": "C 1s", "atom": "C3", "which_is": "C in C8H20N2Si, bonded to 2 H, N and C", "atoms_like_it_with_itself": 4, "bond_lengths_ang": {"H": [1.1, 1.12], "N": [1.46], "C": [1.52]}, "height_over_the_clean_face's_outermost_heavy_atom_ang": 3.2, "binding_energy_eV": {"r²SCAN": 285.21, "RPBE": 285.19, "PBEsol": 285.15}, "shifts": [{"from": "free SiH2(NEt2)2's C bonded to 2 H, N and C", "eV": {"r²SCAN": -0.91, "RPBE": -1.02, "PBEsol": -0.86}, "initial-state_part_in_r²SCAN_eV": 1.49, "final-state_part_in_r²SCAN_eV": -2.4}], "in_r²SCAN": {"bader_charge_without_and_with_the_hole_e": [0.38, -0.73], "species'_gain_of_bader_electrons_with_the_hole": 0.51, "range_of_the_like_atoms'_initial-state_shifts_from_this_one_eV": [-0.02, 0.2], "correction_for_the_hole's_images_already_included_eV": -0.04}}, {"line": "N 1s", "atom": "N4", "which_is": "N in C8H20N2Si, bonded to 2 C and Si", "atoms_like_it_with_itself": 1, "bond_lengths_ang": {"C": [1.46, 1.46], "Si": [1.73]}, "height_over_the_clean_face's_outermost_heavy_atom_ang": 3.4, "binding_energy_eV": {"r²SCAN": 398.08, "RPBE": 398.1, "PBEsol": 398.2}, "shifts": [{"from": "free SiH2(NEt2)2's N bonded to 2 C and Si", "eV": {"r²SCAN": -0.41, "RPBE": -0.51, "PBEsol": -0.33}, "initial-state_part_in_r²SCAN_eV": 1.77, "final-state_part_in_r²SCAN_eV": -2.18}], "in_r²SCAN": {"bader_charge_without_and_with_the_hole_e": [-1.54, -1.34], "species'_gain_of_bader_electrons_with_the_hole": 0.67, "correction_for_the_hole's_images_already_included_eV": -0.05}}, {"line": "C 1s", "atom": "C5", "which_is": "C in C8H20N2Si, bonded to 3 H and C", "atoms_like_it_with_itself": 4, "bond_lengths_ang": {"H": [1.09, 1.09, 1.09], "C": [1.52]}, "height_over_the_clean_face's_outermost_heavy_atom_ang": 4.4, "doubt": "The hole draws much of an electron from the slab, although it lies over 4 Å above the surface. That state may be weak in a spectrum, whose main line would then lie higher.", "binding_energy_eV": {"r²SCAN": 284.95, "RPBE": 284.99, "PBEsol": 284.88}, "shifts": [{"from": "free SiH2(NEt2)2's C bonded to 3 H and C", "eV": {"r²SCAN": -0.2, "RPBE": -0.3, "PBEsol": -0.17}, "initial-state_part_in_r²SCAN_eV": 1.26, "final-state_part_in_r²SCAN_eV": -1.46}], "in_r²SCAN": {"bader_charge_without_and_with_the_hole_e": [0.01, -1.09], "species'_gain_of_bader_electrons_with_the_hole": 0.45, "range_of_the_like_atoms'_initial-state_shifts_from_this_one_eV": [-0.06, 0.45], "correction_for_the_hole's_images_already_included_eV": -0.13}}, {"line": "Ru 3d5/2", "atom": "Ru6", "which_is": "surface Ru bonded to H and 9 Ru, and to Si of the species", "atoms_like_it_with_itself": 2, "bond_lengths_ang": {"H": [1.81], "Ru": "2.63 to 2.77", "species Si": [2.36]}, "height_over_the_clean_face's_outermost_heavy_atom_ang": 0.1, "binding_energy_eV": {"r²SCAN": 279.61, "RPBE": 279.62, "PBEsol": 279.61}, "shifts": [{"from": "the substrate's own line", "eV": {"r²SCAN": -0.39, "RPBE": -0.37, "PBEsol": -0.39}, "initial-state_part_in_r²SCAN_eV": -0.4, "final-state_part_in_r²SCAN_eV": 0.01}], "in_r²SCAN": {"bader_charge_without_and_with_the_hole_e": [-0.22, -0.49], "range_of_the_like_atoms'_initial-state_shifts_from_this_one_eV": [0.0, 0.08], "correction_for_the_hole's_images_already_included_eV": 0.0}}, {"line": "Ru 3d5/2", "atom": "Ru7", "which_is": "surface Ru bonded to H and 9 Ru", "atoms_like_it_with_itself": 2, "bond_lengths_ang": {"H": [1.97], "Ru": "2.56 to 2.75"}, "height_over_the_clean_face's_outermost_heavy_atom_ang": 0.0, "binding_energy_eV": {"r²SCAN": 279.62, "RPBE": 279.63, "PBEsol": 279.65}, "shifts": [{"from": "the substrate's own line", "eV": {"r²SCAN": -0.37, "RPBE": -0.36, "PBEsol": -0.34}, "initial-state_part_in_r²SCAN_eV": -0.28, "final-state_part_in_r²SCAN_eV": -0.09}], "in_r²SCAN": {"bader_charge_without_and_with_the_hole_e": [0.02, -0.26], "correction_for_the_hole's_images_already_included_eV": 0.0}}, {"line": "Ru 3d5/2", "atom": "Ru8", "which_is": "surface Ru bonded to 9 Ru, and to N of the species", "atoms_like_it_with_itself": 1, "bond_lengths_ang": {"Ru": "2.61 to 2.76", "species N": [2.3]}, "height_over_the_clean_face's_outermost_heavy_atom_ang": 0.1, "binding_energy_eV": {"r²SCAN": 279.8, "RPBE": 279.81, "PBEsol": 279.83}, "shifts": [{"from": "the substrate's own line", "eV": {"r²SCAN": -0.19, "RPBE": -0.18, "PBEsol": -0.16}, "initial-state_part_in_r²SCAN_eV": -0.15, "final-state_part_in_r²SCAN_eV": -0.04}], "in_r²SCAN": {"bader_charge_without_and_with_the_hole_e": [0.11, -0.18], "correction_for_the_hole's_images_already_included_eV": 0.0}}], "agreement_of_the_functionals": {"shifts_whose_sign_they_agree_on": 8, "shifts_whose_sign_they_disagree_on": 0, "their_mean_span": "0.13 eV, or 29% of the shifts' mean size"}, "clean_face's_top_atoms'_binding_energies_in_r²SCAN_eV": ["Ru bonded to 9 Ru, 0.0 Å deep: 279.65", "Ru bonded to 12 Ru, 2.0 Å deep: 280.16"], "structure": {"about": "In Å, with z along the outward normal. The atoms with lines are numbered, and the rest of the species and the slab's nearest atoms follow.", "cell_ang": [[13.485, 0.0, 0.0], [-6.743, 11.678, 0.0], [0.0, 0.0, 22.0]], "atoms": ["Si1 0.00 0.00 0.00", "N2 1.56 0.84 0.41", "C3 -1.96 -1.40 1.28", "N4 -0.88 -0.44 1.43", "C5 -1.93 1.58 2.47", "Ru6 -1.01 1.00 -1.88", "Ru7 0.35 3.38 -1.94", "Ru8 1.74 1.00 -1.87", "C -1.00 0.38 2.63", "C -1.58 -2.81 1.70", "H -1.53 2.27 1.72", "H -2.92 1.27 2.13", "H -2.04 2.12 3.41", "H -0.01 0.71 2.95", "H -1.37 -0.27 3.44", "H -2.84 -1.05 1.81", "H -2.30 -1.44 0.21", "H -1.29 -2.83 2.76", "H -0.75 -3.18 1.11", "H -2.43 -3.49 1.56", "C 2.50 -0.38 2.44", "C 2.65 -0.01 0.98", "C 1.48 2.16 1.08", "C 2.78 2.92 1.16", "H 1.58 -0.94 2.61", "H 2.50 0.50 3.09", "H 3.34 -1.00 2.74", "H 3.60 0.50 0.80", "H 2.69 -0.93 0.38", "H 0.74 2.75 0.53", "H 1.08 2.04 2.10", "H 3.48 2.51 1.89", "H 3.33 2.92 0.20", "H 2.59 3.96 1.42", "H -1.06 2.51 -0.87", "H 0.65 -1.70 -0.26", "Ru -2.39 -1.35 -1.93", "Ru 3.06 3.35 -1.94", "Ru 0.37 -1.40 -1.87", "Ru 3.09 -1.36 -1.96", "Ru -1.00 4.10 -3.99", "Ru 1.70 4.11 -4.00", "Ru 3.05 1.77 -3.99", "Ru 0.35 1.77 -4.00", "Ru 1.69 -0.56 -4.00", "Ru -1.01 -0.56 -4.01", "Ru -2.36 1.78 -4.03", "Ru 1.69 5.68 -1.95", "Ru -1.00 5.67 -1.95", "Ru -3.71 0.99 -1.95", "Ru 4.44 0.99 -1.95", "Ru -2.38 3.35 -1.94", "Ru -1.01 -3.71 -1.95", "Ru 5.76 3.33 -1.95", "Ru -3.70 -3.68 -1.95", "Ru -5.05 -1.34 -1.95"]}, "run_times": ["the ground state of a slab in VASP, in PBEsol and then RPBE and then r²SCAN (133 atoms): 7,032 s on 16 vCPUs (AMD EPYC).", "a core hole of a slab in VASP, in PBEsol and then RPBE and then r²SCAN, 8 runs (133 atoms): 3,596 to 7,739 s each on 16 vCPUs (AMD EPYC, Intel Xeon)."]}